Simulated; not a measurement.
{"formula": "Cr2(PO4)3", "space_group": "R-3", "property": "Bader charges", "method": {"name": "r²SCAN+U (U = 1 eV on Cr), with Bader's analysis of the density", "program": "our DFT code", "known_error": "In our tests on over 100 crystals, our DFT code's and VASP's mean charges of an element differed by 0.01 e in the median, and by about 0.3 e at most, in perchlorates, where our DFT code's match a calculation with all the electrons."}, "notes": ["A Bader charge is not an oxidation state: in a salt it's usually smaller, and in an alloy it also counts how the atoms share the space.", "Our own script averages the atoms' charges, and gives any maximum of the density on a bond between two like atoms of a non-metal or metalloid to those atoms.", "Electrons between the atoms, as in an electride, count as an atom's unless the density has a maximum there.", "The remaining notes are on the crystal's structure and ground state.", "r²SCAN+U can choose the wrong magnetic order, or give one to a crystal that really has none."], "caution": "The crystal's structure or ground state is in some doubt; see the notes after the results.", "values": {"mean_charges_e": {"Cr": 2.25, "P": 3.91, "O": -1.35}, "mean_basin_volumes_Å3": {"Cr": 6.5, "P": 2.7, "O": 15.1}}, "structure": {"cell": {"a": 8.202, "c": 21.506}, "sites": [["Cr", "6c", 0, 0, 0.1399], ["Cr", "6c", 0, 0, 0.3553], ["P", "18f", 0.0028, 0.2831, 0.7493], ["O", "18f", 0.0059, 0.8147, 0.1893], ["O", "18f", 0.015, 0.1887, 0.0888], ["O", "18f", 0.0764, 0.2113, 0.6969], ["O", "18f", 0.0795, 0.2193, 0.4032]], "relaxed_in": "r²SCAN+U (U = 1 eV on Cr)", "starting_structure": "a calculated one from the Materials Project"}, "ground_state": {"method": "r²SCAN+U", "program": "our DFT code", "energy_above_hull_meV_per_atom": 77, "magnetic_order": "ferromagnetic"}, "notes_on_the_results": {"notes": ["The basins leave out 3% of the cell, where the density is under 0.001 electrons per bohr³.", "The remaining notes are on the crystal's structure and ground state.", "The crystal's relaxation began in space group P-1 with 34 atoms in the primitive cell, and ended within 0.03 Å of the higher symmetry of space group R-3.", "The crystal comes out as a metal with its U, which suits insulators: a U favours moments, and an order of charges or orbitals that would open a gap can be missed."]}, "run_times": {"this_property": ["Our DFT code, r²SCAN+U single point with Bader charges (34 atoms, 6×6×6 k-mesh, spin-polarised): 5.5 min on 16 vCPUs (Intel Xeon)."]}}